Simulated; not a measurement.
{"formula": "Fe3Sb2O4Br4", "space_group": "Cmce", "property": "a calculation that gave no result", "of": {"calculation": "magnetocrystalline anisotropy", "settings": {"functional": "r2SCAN", "self-consistent": false}}, "method": {"name": "magnetocrystalline anisotropy, for the crystal as relaxed in r²SCAN+U+rVV10 (U = 2.5 eV on Fe)", "program": "dft"}, "notes": ["The remaining notes are on the crystal's structure and ground state.", "In our tests on oxides, the gap in r²SCAN with a U missed measured ones by 0.5 eV on average, and was about as often too wide as too narrow.", "r²SCAN+U+rVV10 can choose the wrong magnetic order, or give one to a crystal that really has none."], "structure": {"cell": {"a": 6.302, "b": 12.322, "c": 14.526}, "sites": [["Fe", "4a", 0, 0, 0], ["Fe", "8e", 0.25, 0.012, 0.25], ["Sb", "8f", 0, 0.1144, 0.4458], ["O", "8d", 0.3052, 0, 0], ["O", "8f", 0, 0.0417, 0.3262], ["Br", "8f", 0, 0.1255, 0.8395], ["Br", "8f", 0, 0.1669, 0.122]], "relaxed_in": "r²SCAN+U+rVV10 (U = 2.5 eV on Fe)", "starting_structure": "a measured one from the Crystallography Open Database"}, "ground_state": {"method": "r²SCAN+U+rVV10", "program": "dft", "energy_above_hull_meV_per_atom": 0, "magnetic_order": "antiferromagnetic"}, "notes_on_the_results": {"notes": ["The anisotropy is not settled, since the spins' response to spin–orbit coupling comes out unstable. An unstable response may be the method's fault, or the calculated collinear order may be no minimum."]}, "run_times": {"this_calculation": ["r²SCAN single point with force-theorem magnetic anisotropy, stopped by an error, 3 runs (26 atoms, 24 k-points, spin-polarised): 3.0 to 4.7 min each on 16 vCPUs (AMD EPYC), summing to 11 min."]}}